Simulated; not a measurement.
{"formula": "SrHfS3", "space_group": "Pnma", "property": "point defect", "of": {"defect": "F on S's site", "site": ["S", "4c", 0.4823, 0.25, 0.5941]}, "method": {"name": "HSE06 supercell at one k-point, with the atoms held where r²SCAN left them after a search in PBEsol, and corrected for its size", "program": "VASP 6.6.1, with our DFT code for the band gap and the permittivities, and pydefect 0.10.1 for the correction", "known_error": "Twenty donors' levels were 0.13 eV from measured ones on average, but the eight deeper than 0.1 eV were 0.3 off and the worst 1.2."}, "notes": ["Charges from +1 to −1 were calculated, in a supercell of 60 atoms whose images lie 9.8 Å apart. There, at one mean-value k-point, away from Γ, VASP relaxed twelve defect structures with PBEsol, and then, with r²SCAN, the best at each charge that the defect held. A relaxation stops, often at its first step in the second functional, once it is predicted to gain under 4 meV more in the first or 8 meV in the second, and that gain is counted. One that runs out of steps may have up to 50 meV left. The size correction (after Kumagai and Oba) uses a static permittivity of 36 to 40 by axis. Of two sites it is on the one that is lowest at a charge of +1, by 0.42 eV in PBEsol. Its other charges were started only there, and on another site its levels may differ.", "Only the nearest neighbours are listed, so longer bonds may be left out.", "A shallow level's depth isn't the hybrid's own, since the model takes its mass and permittivity from the study in r²SCAN.", "The remaining notes are on the crystal's structure and ground state.", "The gap in r²SCAN is typically 20 to 30% too narrow, by our tests.", "With spin–orbit coupling a gap in r²SCAN is usually too narrow, so it needn't be nearer the real one than the gap without."], "caution": "Some of these results are doubtful; see the notes after them.", "values": {"host_band_gap_eV": 2.32, "stable_charges": [1, 0], "transition_levels": [{"charges": "+1/0", "above_valence_band_eV": 2.32, "below_conduction_band_eV": 0.0, "kind": "shallow donor"}]}, "structure": {"cell": {"a": 7.088, "b": 9.746, "c": 6.741}, "sites": [["Sr", "4c", 0.0768, 0.25, 0.4768], ["Hf", "4a", 0, 0, 0], ["S", "4c", 0.4823, 0.25, 0.5941], ["S", "8d", 0.1981, 0.548, 0.694]], "relaxed_in": "r²SCAN", "starting_structure": "a calculated one from the Materials Project"}, "ground_state": {"method": "r²SCAN", "program": "our DFT code", "energy_above_hull_meV_per_atom": 7, "magnetic_order": "none"}, "notes_on_the_results": {"notes": ["VASP then ran HSE06 on two of the defect's structures and on the perfect cell, with the atoms held. Those are the states that were stable in r²SCAN or might become so, and the hybrid hasn't tested any other charge. The valence-band top is the perfect cell's highest level, moved by r²SCAN's step from its k-point to the true top, and the gap of 2.3 eV is HSE06's by our DFT code. These values leave out spin–orbit coupling, which narrows the ground state's gap by 0.11 eV.", "As the Fermi level rises through the gap, the defect's charge goes from +1 to 0. (+1/0) is shallow: no deeper state of its electron was found, and a hydrogen-like model with a calculated band mass of 0.45 free-electron masses binds it by under 0.01 eV. No negative state was found to be stable in the gap.", "Counting from the valence-band top, the study from r²SCAN's energies, in the same gap, has (+1/0) shallow, under 0.01 eV from the conduction-band bottom by a hydrogen-like model.", "At a charge of +1, it has 1 Hf at 2.09 Å and 2 Sr at 2.76 to 2.82 Å, where S had 2 Hf at 2.52 Å and 2 Sr at 2.97 Å (of which 1 Hf is now 3.26 Å away), and lies 0.5 Å off the site.", "In HSE06 some of the charge is in a band at a charge of 0, so that state is left out.", "At a charge of −1 the extra electrons spread widely from each of the search's usual starting structures that settled in PBEsol, whose conduction band lies too low. So four distorted starting structures were relaxed again at a k-point where that band lies 0.26 eV higher. None gave a settled structure with those electrons localised in the gap. A DX centre isn't ruled out.", "These further numbers aren't settled. A state at a charge of 0 isn't counted, since some of the charge is in a band. If it is counted, then by HSE06's own states, at +1 and 0, (+1/0) lies 0.28 eV inside the conduction band. The energy of so spread an electron depends on the cell. At its one k-point, the perfect crystal's lowest empty level lies 0.42 eV above the conduction-band bottom, and the electron gains up to 0.09 eV by exchange with itself.", "The remaining notes are on the crystal's structure and ground state.", "The crystal lies 7 meV per atom above another structure of this formula, one from OQMD in space group Pnma too but with its atoms arranged differently."]}, "run_times": {"this_property": ["Our DFT code, r²SCAN single point (20 atoms, 24 k-points): 33 s on 4 vCPUs (AMD EPYC).", "Our DFT code, HSE06 single point with band energies (20 atoms, 24 k-points, bands at 5 k-points): 4.3 min on 16 vCPUs (AMD EPYC).", "Our DFT code, r²SCAN single point with band energies (20 atoms, 54 k-points, bands at 4 k-points): 37 s on 4 vCPUs (AMD EPYC).", "Our DFT code, r²SCAN DFPT Γ-point phonons, permittivity and Born charges with their ground state (20 atoms, 36 k-points, further k-points of its own for the field's response): 3.1 min on 16 vCPUs (AMD EPYC).", "pydefect, finite-size charge corrections, 11 runs: 2 s each on 4 vCPUs (AMD EPYC), summing to 22 s.", "Its runs, timed or not, include those on the perfect crystal, and the semilocal search for the defect's structures."]}}